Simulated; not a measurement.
{"formula": "CdV2O(PO4)2", "space_group": "Pnma", "property": "band gap", "method": {"name": "HSE06, without phonons or spin–orbit coupling", "program": "dft", "known_error": "In our tests on seven magnetic oxides of Ti or V, HSE06's gap was 0.9 to 2.2 eV wider than the measured one."}, "notes": ["Excitations within a partly filled d shell can absorb light far below this gap.", "Coordinates of k are in the reciprocal axes of the conventional cell.", "The remaining notes are on the crystal's structure and ground state.", "r²SCAN+U can choose the wrong magnetic order, or give one to a crystal that really has none."], "caution": "The crystal's structure or ground state is in some doubt; see the notes after the results.", "values": {"band_gap_eV": 2.61, "gap_type": "direct", "valence_top_at": "Γ", "conduction_bottom_at": "Γ", "least_direct_gap_eV": 2.61, "sizes_of_the_largest_moments_within_atomic_spheres_μB": {"V": 1.57}}, "structure": {"cell": {"a": 14.393, "b": 6.315, "c": 7.25}, "sites": [["Cd", "4c", 0.2217, 0.25, 0.1236], ["V", "4a", 0, 0, 0], ["V", "4c", 0.1223, 0.25, 0.6512], ["P", "4c", 0.3074, 0.25, 0.6093], ["P", "4c", 0.4319, 0.25, 0.1288], ["O", "4c", 0.0005, 0.25, 0.5248], ["O", "4c", 0.0504, 0.25, 0.8733], ["O", "4c", 0.2349, 0.25, 0.4519], ["O", "4c", 0.2473, 0.25, 0.786], ["O", "4c", 0.481, 0.25, 0.3184], ["O", "8d", 0.1315, 0.5486, 0.1035], ["O", "8d", 0.1355, 0.5593, 0.6235]], "relaxed_in": "r²SCAN+U (U = 1 eV on V)", "starting_structure": "a measured one from the Crystallography Open Database"}, "ground_state": {"method": "r²SCAN+U", "program": "dft", "energy_above_hull_meV_per_atom": 0, "band_gap_eV": 1.11, "magnetic_order": "ferromagnetic", "kind_of_order_is_decided_in_this_method": false}, "notes_on_the_results": {"notes": ["Both edges belong to the majority spin.", "The conduction bands are as low at the zone-boundary point k = (0, 0, 0.5), to within 0.01 eV.", "The remaining notes are on the crystal's structure and ground state.", "The magnetic order is undecided, since the lowest states are too close to rank with confidence.", "The gap depends on the order: in r²SCAN+U and on the same k-points, another state, with opposed spins and no net moment, has a gap that is 0.17 eV wider."]}, "run_times": {"this_property": ["HSE06 single point with band energies (56 atoms, 18 k-points, bands at 6 k-points, spin-polarised): 4.0 min on 32 vCPUs (Intel Xeon)."]}}